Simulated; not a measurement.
{"formula": "Sc8Ga2Al", "space_group": "Immm", "property": "plasma frequency and Fermi velocity", "method": {"name": "r²SCAN", "program": "The DFT code and BoltzTraP2 26.3.1", "known_error": "In our tests on 28 metals, its plasma frequencies missed the measured ones by 13% in the median and were mostly too high, most of all in the magnets Fe and FeSn, at 1.7 and 2.6 times the measured."}, "notes": ["BoltzTraP2 interpolated the bands from 10440 irreducible k-points. The sums over the Fermi surface are at 300 K, without spin–orbit coupling. The plasma frequency is Drude's, unscreened. All electrons are taken to have one mean free path λ, which isn't calculated. Correlations that make electrons heavier are left out.", "These are the figures of the magnetic order that is given, and can change much with that order.", "The remaining notes are on the crystal's structure and ground state.", "r²SCAN can give a metal moments that are too large, or that the real one lacks, and can choose the wrong order."], "values": {"plasma_frequency_eV": 1.26, "rms_fermi_velocity_1e5_m_per_s": 1.5, "resistivity_times_mean_free_path_1e-16_ohm_m2": 51.6, "lowest_plasma_frequency_eV": 1.03, "highest_plasma_frequency_eV": 1.38, "resistivity_times_mean_free_path_along_best_axis_1e-16_ohm_m2": 41.8, "resistivity_times_mean_free_path_along_worst_axis_1e-16_ohm_m2": 74.4}, "structure": {"cell": {"a": 4.589, "b": 7.482, "c": 13.867}, "sites": [["Sc", "4g", 0, 0.2987, 0], ["Sc", "4i", 0, 0, 0.1488], ["Sc", "8l", 0, 0.2166, 0.3444], ["Ga", "4j", 0.5, 0, 0.3063], ["Al", "2b", 0, 0.5, 0.5]], "relaxed_in": "r²SCAN", "starting_structure": "a calculated one from the Alexandria database"}, "ground_state": {"method": "r²SCAN", "program": "dft", "energy_above_hull_meV_per_atom": 75, "magnetic_order": "antiferromagnetic"}, "notes_on_the_results": {"notes": ["The plasma frequency is 1.38 eV along a, 1.33 along b and 1.03 along c, with a root mean square of 1.26. On their own k-mesh, these sums have 0.58 states per eV and atom at the Fermi level.", "The resistivity times λ is 41.8 × 10⁻¹⁶ Ω m² along a, 48.2 along b and 74.4 along c, with a harmonic mean of 51.6."]}, "run_times": {"this_property": ["r²SCAN single point with band energies, 39 runs (22 atoms, 216 k-points, spin-polarised): from 80 s (bands at 216 k-points) to 7.7 min (bands at 475 k-points) on 16 vCPUs, summing to 2.0 h.", "BoltzTraP2, band interpolation and Boltzmann transport, 5 runs (22 atoms): from 3 s (26 bands, 42 irreducible k-points) to 16 s (28 bands, 1,425 irreducible k-points) on 4 vCPUs (AMD EPYC), summing to 31 s.", "BoltzTraP2, band interpolation and Boltzmann transport, 2 runs (22 atoms, 30 bands): 82 s (3,822 irreducible k-points) and 7.0 min (10,440 irreducible k-points) on 32 vCPUs (AMD EPYC).", "Together these used 36 vCPU-hours."]}}